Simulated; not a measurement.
{"formula": "RbCdCrBr6", "space_group": "P312", "property": "magnetic ground state among collinear orders", "method": {"name": "r²SCAN+U+rVV10 (U = 1 eV on Cr)", "program": "dft", "known_error": "On oxides and halides with a U in our tests, it told rightly whether a magnet has a net moment or is an antiferromagnet in 158 of 184, missed measured ordered moments by 0.3 μB on average, and gave an order to 10 of 11 that really have none. Its competing phases and elements may have used any of our builds. Put on one zero, their energies agreed within 0.13 meV per atom in nine of ten, but about one magnetic run in fifty ended in another state."}, "notes": ["The moments are spins alone, and a site's is that within a sphere whose radius is about 0.4 of its atom's shortest bond.", "In our tests on five chlorides and bromides, the gap in r²SCAN with a U was up to 1.5 eV too narrow."], "caution": "Some of these results are doubtful; see the notes after them.", "values": {"magnetic_order": "ferromagnetic", "kind_of_order_is_decided_in_this_method": false, "net_moment_μB_per_formula_unit": 3.0, "magnetisation_T": 0.12, "site_moments_μB": {"Cr": 2.91}, "list_of_orders": [{"order": "spins opposed in 2/3 of the Cr–Cr pairs at 6.85 Å and all at 7.48 Å", "energy_meV_per_magnetic_atom": -0.1}, {"order": "spins opposed in 2/3 of the Cr–Cr pairs at 6.85 Å and none at 7.48 Å", "energy_meV_per_magnetic_atom": -0.1}, {"order": "spins opposed in none of the Cr–Cr pairs at 6.85 Å and all at 7.48 Å", "energy_meV_per_magnetic_atom": 0.0}, {"order": "parallel spins", "energy_meV_per_magnetic_atom": 0}]}, "structure": {"cell": {"a": 6.845, "c": 7.476}, "sites": [["Rb", "1a", 0, 0, 0], ["Cd", "1d", "1/3", "2/3", 0.5], ["Cr", "1f", "2/3", "1/3", 0.5], ["Br", "6l", 0.3783, 0.0263, 0.3008]], "relaxed_in": "r²SCAN+U+rVV10 (U = 1 eV on Cr)", "starting_structure": "a calculated one from the Alexandria database"}, "ground_state": {"method": "r²SCAN+U+rVV10", "program": "dft", "energy_above_hull_meV_per_atom": 52}, "notes_on_the_results": {"notes": ["By their coarse meshes of k-points, the list's energies can be several meV off.", "The lowest orders that were compared lie within 1 meV per magnetic atom of each other, so in this method the crystal would order only below about 10 K, if at all, unless other pairs of spins couple more strongly.", "The magnetic order is undecided, since the lowest states are too close to rank with confidence. One of them has opposed spins and no net moment, and the values are for another.", "No state is clearly lower than this one, of those found from five collinear starts. The list's distances and energies, per Cr, are from rougher runs with fewer k-points, on the structure relaxed from parallel spins. With the full k-points, and relaxed only where that promised a gain, the best other state lies 0.1 meV per Cr lower. That is so slight that parallel spins are shown by convention. The list leaves out the state without moments, which lies at +3318."]}}